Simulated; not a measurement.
{"formula": "LaOs4Sb12", "space_group": "Im-3", "property": "cell", "units": {"volume": "Å³ per atom", "a": "Å"}, "notes": ["A calculated cell leaves out zero-point and thermal expansion, unless its method names them.", "The starting structure is a calculated one from the Materials Project, with 17 atoms in the primitive cell.", "Each ground state has the lowest of a few collinear magnetic orders, which needn't be the real crystal's.", "A method without structure_from relaxed the crystal itself. Its time sums all of its runs on this crystal, with any search of magnetic orders. A method with structure_from starts from that ground state, whose runs its time leaves out, and so does one with relaxed_again_from, which then relaxes the crystal by its own method. Runs on elements and free atoms, which many crystals share, are mostly left out too. Machines differ, so like runs' times can differ severalfold. K-points are counted before symmetry."], "calculated": {"the local density approximation": [{"method": "LDA", "program": "our DFT code", "values": {"volume": 23.28, "a": 9.25}, "magnetic_order": "none", "vCPU_hours": 0.1, "longest_run": "Our DFT code, LDA single point with band energies (17 atoms, 5×5×5 k-mesh, bands at 35 k-points): 15 s on 4 vCPUs (AMD EPYC)"}], "GGAs": [{"method": "AM05", "program": "VASP 6.6.1", "values": {"volume": 23.64, "a": 9.297}, "magnetic_order": "none"}, {"method": "BLYP", "program": "our DFT code", "values": {"volume": 26.24, "a": 9.626}, "magnetic_order": "none", "vCPU_hours": 0.13, "longest_run": "Our DFT code, BLYP single point (17 atoms, 5×5×5 k-mesh, spin-polarised, light settings): 20 s on 4 vCPUs (AMD EPYC)"}, {"method": "PBE", "program": "our DFT code", "values": {"volume": 24.64, "a": 9.427}, "magnetic_order": "none", "vCPU_hours": 0.1, "longest_run": "Our DFT code, PBE single point (17 atoms, 6×6×6 k-mesh): 15 s on 4 vCPUs (AMD EPYC)"}, {"method": "PBEsol", "program": "our DFT code", "values": {"volume": 23.71, "a": 9.307}, "magnetic_order": "none", "vCPU_hours": 0.11, "longest_run": "Our DFT code, PBEsol single point (17 atoms, 6×6×6 k-mesh): 15 s on 4 vCPUs (AMD EPYC)"}, {"method": "revPBE", "program": "our DFT code", "values": {"volume": 24.96, "a": 9.468}, "magnetic_order": "none", "vCPU_hours": 0.13, "longest_run": "Our DFT code, revPBE single point (17 atoms, 5×5×5 k-mesh, spin-polarised, light settings): 20 s on 4 vCPUs (AMD EPYC)"}, {"method": "RPBE", "program": "our DFT code", "values": {"volume": 25.09, "a": 9.485}, "magnetic_order": "none", "vCPU_hours": 0.11, "longest_run": "Our DFT code, RPBE single point with band energies (17 atoms, 5×5×5 k-mesh, bands at 35 k-points): 15 s on 4 vCPUs (AMD EPYC)"}], "GGAs with dispersion forces": [{"method": "BEEF-vdW", "program": "VASP 6.6.1", "values": {"volume": 25.05, "a": 9.479}, "magnetic_order": "none"}, {"method": "optB86b-vdW", "program": "VASP 6.6.1", "values": {"volume": 24.25, "a": 9.377}, "magnetic_order": "none"}, {"method": "optB88-vdW", "program": "VASP 6.6.1", "values": {"volume": 24.76, "a": 9.443}, "magnetic_order": "none"}, {"method": "PBE+D3", "program": "our DFT code", "values": {"volume": 23.8, "a": 9.318}, "magnetic_order": "none", "vCPU_hours": 0.11, "longest_run": "Our DFT code, PBE+D3 single point (17 atoms, 5×5×5 k-mesh, spin-polarised, light settings): 19 s on 4 vCPUs (AMD EPYC)"}, {"method": "rev-vdW-DF2", "program": "VASP 6.6.1", "values": {"volume": 24.34, "a": 9.389}, "magnetic_order": "none"}, {"method": "revPBE+D3", "program": "our DFT code", "values": {"volume": 23.41, "a": 9.267}, "magnetic_order": "none", "vCPU_hours": 0.11, "longest_run": "Our DFT code, revPBE+D3 single point with band energies (17 atoms, 5×5×5 k-mesh, bands at 35 k-points): 15 s on 4 vCPUs (AMD EPYC)"}, {"method": "rVV10", "program": "VASP 6.6.1", "values": {"volume": 25.51, "a": 9.536}, "magnetic_order": "none"}, {"method": "vdW-DF-cx", "program": "VASP 6.6.1", "values": {"volume": 23.91, "a": 9.332}, "magnetic_order": "none"}, {"method": "vdW-DF2", "program": "VASP 6.6.1", "values": {"volume": 27.32, "a": 9.757}, "magnetic_order": "none"}, {"method": "vdW-DF3-opt2", "program": "VASP 6.6.1", "values": {"volume": 24.27, "a": 9.38}, "magnetic_order": "none"}], "meta-GGAs": [{"method": "LAK", "program": "VASP 6.6.1", "values": {"volume": 25.29, "a": 9.509}, "magnetic_order": "none"}, {"method": "MS2", "program": "VASP 6.6.1", "values": {"volume": 23.71, "a": 9.306}, "magnetic_order": "none", "notes_on_the_results": {"notes": ["With the PAW file Sb_sv_GW, MS2's forces can be rough on this run's grid, so the atoms' positions and the cell may be slightly off."]}}, {"method": "revTPSS", "program": "VASP 6.6.1", "values": {"volume": 23.71, "a": 9.307}, "magnetic_order": "none"}, {"method": "r²SCAN", "program": "our DFT code", "values": {"volume": 24.17, "a": 9.367}, "magnetic_order": "none", "vCPU_hours": 0.47, "longest_run": "Our DFT code, r²SCAN single point with density of states (17 atoms, 4×4×4 k-mesh, 8×8×8 k-mesh for the density of states): 41 s on 16 vCPUs (Intel Xeon)"}, {"method": "r²SCAN", "program": "VASP 6.6.1", "values": {"volume": 24.2, "a": 9.371}, "magnetic_order": "none"}, {"method": "r²SCAN+D3", "program": "our DFT code", "values": {"volume": 23.8, "a": 9.318}, "magnetic_order": "none", "vCPU_hours": 0.14, "longest_run": "Our DFT code, r²SCAN+D3 single point (17 atoms, 6×6×6 k-mesh): 18 s on 4 vCPUs (AMD EPYC)"}, {"method": "r²SCAN+D4", "program": "our DFT code", "values": {"volume": 23.93, "a": 9.335}, "magnetic_order": "none", "vCPU_hours": 0.18, "longest_run": "Our DFT code, r²SCAN+D4 single point (17 atoms, 5×5×5 k-mesh, spin-polarised, light settings): 23 s on 4 vCPUs (AMD EPYC)"}, {"method": "r²SCAN+rVV10", "program": "our DFT code", "values": {"volume": 23.9, "a": 9.332}, "magnetic_order": "none", "vCPU_hours": 0.56, "longest_run": "Our DFT code, r²SCAN+rVV10 relaxation (17 atoms, 5×5×5 k-mesh, 5 steps): 40 s on 16 vCPUs (Intel Xeon)"}, {"method": "SCAN", "program": "VASP 6.6.1", "values": {"volume": 23.74, "a": 9.311}, "magnetic_order": "none"}], "hybrid functionals": [{"method": "B3LYP", "program": "our DFT code", "values": {"volume": 25.06, "a": 9.48}, "magnetic_order": "ferromagnetic, too faint to trust", "vCPU_hours": 9.3, "longest_run": "Our DFT code, B3LYP relaxation (17 atoms, 3×3×3 k-mesh, spin-polarised, 5 steps): 7.7 min on 32 vCPUs (Intel Xeon)"}, {"method": "HSE06", "program": "our DFT code", "values": {"volume": 23.74, "a": 9.31}, "magnetic_order": "ferromagnetic, too faint to trust", "vCPU_hours": 7.5, "longest_run": "Our DFT code, HSE06 relaxation (17 atoms, 3×3×3 k-mesh, 5 steps): 4.8 min on 16 vCPUs (Intel Xeon)"}, {"method": "HSE06+D3", "program": "our DFT code", "values": {"volume": 22.75, "a": 9.18}, "magnetic_order": "ferromagnetic, too faint to trust", "vCPU_hours": 6.8, "longest_run": "Our DFT code, HSE06+D3 relaxation (17 atoms, 3×3×3 k-mesh, spin-polarised, 6 steps): 7.8 min on 16 vCPUs (AMD EPYC)"}, {"method": "HSEsol", "program": "our DFT code", "values": {"volume": 23.24, "a": 9.245}, "magnetic_order": "ferromagnetic, too faint to trust", "vCPU_hours": 9.2, "longest_run": "Our DFT code, HSEsol relaxation (17 atoms, 3×3×3 k-mesh, spin-polarised, 6 steps): 9.3 min on 32 vCPUs (AMD EPYC)"}, {"method": "PBE0", "program": "our DFT code", "values": {"volume": 23.71, "a": 9.307}, "magnetic_order": "ferromagnetic, too faint to trust", "vCPU_hours": 8.8, "longest_run": "Our DFT code, PBE0 single point (17 atoms, 3×3×3 k-mesh, spin-polarised): 5.7 min on 32 vCPUs (Intel Xeon)"}, {"method": "r²SCAN0", "program": "our DFT code", "values": {"volume": 23.54, "a": 9.284}, "magnetic_order": "none", "vCPU_hours": 16, "longest_run": "Our DFT code, r²SCAN0 relaxation (17 atoms, 3×3×3 k-mesh, 5 steps): 13 min on 16 vCPUs (Intel Xeon)"}, {"method": "r²SCANh", "program": "our DFT code", "values": {"volume": 23.93, "a": 9.335}, "magnetic_order": "ferromagnetic, too faint to trust", "vCPU_hours": 5.5, "longest_run": "Our DFT code, r²SCANh relaxation (17 atoms, 3×3×3 k-mesh, 4 steps): 4.6 min on 16 vCPUs (Intel Xeon)"}]}, "without_a_value": [{"methods": ["OFR2 in VASP"], "why": "Our set-up doesn't run it."}]}